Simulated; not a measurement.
{"formula": "MnNi6Al5", "space_group": "Cmmm", "property": "Bader charges", "method": {"name": "r²SCAN, with Bader's analysis of the density", "program": "our DFT code", "known_error": "In our tests on over 100 crystals, our DFT code's and VASP's mean charges of an element differed by 0.01 e in the median, and by about 0.3 e at most, in perchlorates, where our DFT code's match a calculation with all the electrons."}, "notes": ["Sites are numbered by element in the order of the structure's list, and are given only where an element's atoms differ by 0.05 e or more.", "A Bader charge is not an oxidation state: in a salt it's usually smaller, and in an alloy it also counts how the atoms share the space.", "Our own script averages the atoms' charges, and gives any maximum of the density on a bond between two like atoms of a non-metal or metalloid to those atoms.", "Electrons between the atoms, as in an electride, count as an atom's unless the density has a maximum there.", "The remaining notes are on the crystal's structure and ground state.", "r²SCAN can give a metal moments that are too large, or that the real one lacks, and can choose the wrong order."], "structure": {"cell": {"a": 4.05, "b": 12.159, "c": 5.764}, "sites": [["Mn", "2a", 0, 0, 0], ["Ni", "4l", 0, 0.5, 0.2556], ["Ni", "8n", 0, 0.1687, 0.2514], ["Al", "2d", 0, 0, 0.5], ["Al", "4i", 0, 0.3353, 0], ["Al", "4j", 0, 0.3331, 0.5]], "relaxed_in": "r²SCAN", "starting_structure": "a calculated one from the Alexandria database"}, "values": {"mean_charges_e": {"Mn": 0.59, "Ni": -1.64, "Al": 1.85}, "charges_of_unlike_sites_e": {"Ni1": -1.56, "Ni2": -1.67, "Al1": 1.84, "Al2": 1.81, "Al3": 1.89}, "mean_basin_volumes_Å3": {"Mn": 10.8, "Ni": 16.9, "Al": 5.9}}, "ground_state": {"method": "r²SCAN", "program": "our DFT code", "energy_above_hull_meV_per_atom": 10, "magnetic_order": "antiferromagnetic"}, "run_times": {"this_property": ["Our DFT code, r²SCAN single point with Bader charges (24 atoms, 288 k-points, spin-polarised): 54 s on 16 vCPUs (AMD EPYC)."]}}